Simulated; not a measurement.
{"series": "Wet etching of Ge(OSiH₃)₃–SiH₃, with 3 further water molecules", "what_changes": "the etchant", "about": "These values are gathered from the members' own records, and the series may have further members that aren't given here. A pair of members is compared in the methods that have both. The methods disagree on it if two put it in opposite orders, each by more than any stated margin, and it's otherwise too close to tell if one is within that margin. Signs are counted likewise. A percentage is null where the mean size is within the margin. Agreement between methods doesn't show that they're right.", "quantities": [{"quantity": "the free-energy barrier at 25 °C, in kJ/mol, as the largest rise from the separate reactants, their complex or an intermediate", "methods_and_checks": ["Each cluster is a free molecule, whose name gives the bond that breaks after a dash, or as atoms 1 and 2 of its SMILES, and one step's rate isn't a film's etch rate. The functionals' values are def2-TZVPD single points by PySCF 2.15.1, in SMD water unless another continuum is named, on B3LYP-D4's structures, which a learned potential proposed, and with B3LYP-D4's vibrations. Any CCSD(T) is Psi4 1.11's DLPNO, with MP2's correction to the basis limit and ωB97M-V's solvation. The separate reactants are the cluster alone, and the etchant with its waters, each at 1 mol/L but for water, which is pure. Every method's barrier is along the path whose top is the lowest found by ωB97M-V, though it may start from a minimum beside that path, and every method's highest free energy is on that same path, which needn't be the lowest by the other methods. These calculations missed their check against measurements. ωB97M-V's barriers are 13 kJ/mol (17%) off on average for molecules in water, and order 49 of 53 clearly different pairs rightly, but its differences are about as far off as the measured ones are large. Against films' etch rates it's 27 kJ/mol (30%) off for Si, Ge and their compounds, and 44 (54%) too low for metals' oxides. It orders only 24 of 35 clear pairs of films rightly, and wrongly makes nitride faster than silica in dilute HF, and Ge slower than Si in H₂O₂.", {"for": ["OH⁻"], "about": "Water's own path also runs in such a bath, so a barrier above water's doesn't mean that this etchant slows the step."}, {"for": ["H₂O₂, as an oxidant", "HO₂⁻, as an oxidant", "peracetic acid, as an oxidant"], "about": "In our oxidations by peroxides, ωB97M-V is on average 14 kJ/mol (about 12% of the barrier) above CCSD(T) at 100 highest saddles whose O–O is over 1.7 Å, by up to 49, but on average level with it at 292 shorter ones. So a barrier with a long O–O is probably too high, and its choice between two mechanisms with unlike O–O lengths is unreliable."}, {"for": ["H₂O₂, as an oxidant", "HO₂⁻, as an oxidant", "peracetic acid, as an oxidant"], "about": "The products' complex is the lowest oxidised form that was found, which may lie further steps beyond the last saddle."}], "members": [{"member": "water", "note": "Direct.", "ωB97M-V": 183.6, "PBE0-D3(BJ)": 172.7, "r²SCAN-D4": 168.2, "LC-ωPBE-D3(BJ)": 187.8, "ωB97M-V in C-PCM": 192.7}, {"member": "OH⁻", "note": "Associative.", "ωB97M-V": 106.7, "PBE0-D3(BJ)": 99.0, "r²SCAN-D4": 109.6, "LC-ωPBE-D3(BJ)": 110.0, "ωB97M-V in C-PCM": 101.6}, {"member": "HF", "note": "Direct.", "ωB97M-V": 196.2, "PBE0-D3(BJ)": 192.0, "r²SCAN-D4": 168.1, "LC-ωPBE-D3(BJ)": 199.6, "ωB97M-V in C-PCM": 200.2}, {"member": "F⁻", "note": "Associative. Its record lists a doubt.", "ωB97M-V": 159.9, "PBE0-D3(BJ)": 165.4, "r²SCAN-D4": 146.3, "LC-ωPBE-D3(BJ)": 181.5, "ωB97M-V in C-PCM": 150.0}, {"member": "HF₂⁻", "note": "Associative. Its record lists a doubt.", "ωB97M-V": 174.5, "PBE0-D3(BJ)": 177.7, "r²SCAN-D4": 150.1, "LC-ωPBE-D3(BJ)": 195.0, "ωB97M-V in C-PCM": 175.4}, {"member": "H₂O₂, as an oxidant", "note": "Oxidation in several steps.", "ωB97M-V": 78.7, "PBE0-D3(BJ)": 74.4, "r²SCAN-D4": 63.2, "LC-ωPBE-D3(BJ)": 98.6, "ωB97M-V in C-PCM": 87.5}, {"member": "HO₂⁻, as an oxidant", "note": "Oxidation in several steps. Its record lists a doubt.", "ωB97M-V": 65.1, "PBE0-D3(BJ)": 54.9, "r²SCAN-D4": 33.3, "LC-ωPBE-D3(BJ)": 83.3, "ωB97M-V in C-PCM": 63.2}, {"member": "peracetic acid, as an oxidant", "note": "Oxidation in several steps.", "ωB97M-V": 56.2, "PBE0-D3(BJ)": 44.6, "r²SCAN-D4": 38.3, "ωB97M-V in C-PCM": 62.0}]}, {"quantity": "the path's highest free energy above the separate reactants at 25 °C, in kJ/mol", "methods_and_checks": ["Each cluster is a free molecule, whose name gives the bond that breaks after a dash, or as atoms 1 and 2 of its SMILES, and one step's rate isn't a film's etch rate. The functionals' values are def2-TZVPD single points by PySCF 2.15.1, in SMD water unless another continuum is named, on B3LYP-D4's structures, which a learned potential proposed, and with B3LYP-D4's vibrations. Any CCSD(T) is Psi4 1.11's DLPNO, with MP2's correction to the basis limit and ωB97M-V's solvation. The separate reactants are the cluster alone, and the etchant with its waters, each at 1 mol/L but for water, which is pure. Every method's barrier is along the path whose top is the lowest found by ωB97M-V, though it may start from a minimum beside that path, and every method's highest free energy is on that same path, which needn't be the lowest by the other methods. These calculations missed their check against measurements. ωB97M-V's barriers are 13 kJ/mol (17%) off on average for molecules in water, and order 49 of 53 clearly different pairs rightly, but its differences are about as far off as the measured ones are large. Against films' etch rates it's 27 kJ/mol (30%) off for Si, Ge and their compounds, and 44 (54%) too low for metals' oxides. It orders only 24 of 35 clear pairs of films rightly, and wrongly makes nitride faster than silica in dilute HF, and Ge slower than Si in H₂O₂.", {"for": ["OH⁻"], "about": "Water's own path also runs in such a bath, so a barrier above water's doesn't mean that this etchant slows the step."}, {"for": ["H₂O₂, as an oxidant", "HO₂⁻, as an oxidant", "peracetic acid, as an oxidant"], "about": "In our oxidations by peroxides, ωB97M-V is on average 14 kJ/mol (about 12% of the barrier) above CCSD(T) at 100 highest saddles whose O–O is over 1.7 Å, by up to 49, but on average level with it at 292 shorter ones. So a barrier with a long O–O is probably too high, and its choice between two mechanisms with unlike O–O lengths is unreliable."}, {"for": ["H₂O₂, as an oxidant", "HO₂⁻, as an oxidant", "peracetic acid, as an oxidant"], "about": "The products' complex is the lowest oxidised form that was found, which may lie further steps beyond the last saddle."}], "members": [{"member": "water", "ωB97M-V": 183.6, "PBE0-D3(BJ)": 172.7, "r²SCAN-D4": 168.2, "LC-ωPBE-D3(BJ)": 187.8, "ωB97M-V in C-PCM": 192.7}, {"member": "OH⁻", "ωB97M-V": 92.7, "PBE0-D3(BJ)": 94.9, "r²SCAN-D4": 93.4, "LC-ωPBE-D3(BJ)": 106.9, "ωB97M-V in C-PCM": 85.1}, {"member": "HF", "ωB97M-V": 196.2, "PBE0-D3(BJ)": 192.0, "r²SCAN-D4": 168.1, "LC-ωPBE-D3(BJ)": 199.6, "ωB97M-V in C-PCM": 200.2}, {"member": "F⁻", "ωB97M-V": 159.9, "PBE0-D3(BJ)": 165.4, "r²SCAN-D4": 146.3, "LC-ωPBE-D3(BJ)": 181.5, "ωB97M-V in C-PCM": 150.0}, {"member": "HF₂⁻", "ωB97M-V": 174.5, "PBE0-D3(BJ)": 177.7, "r²SCAN-D4": 150.1, "LC-ωPBE-D3(BJ)": 195.0, "ωB97M-V in C-PCM": 175.4}, {"member": "H₂O₂, as an oxidant", "ωB97M-V": 78.7, "PBE0-D3(BJ)": 74.4, "r²SCAN-D4": 63.2, "LC-ωPBE-D3(BJ)": 98.6, "ωB97M-V in C-PCM": 87.5}, {"member": "HO₂⁻, as an oxidant", "ωB97M-V": 36.4, "PBE0-D3(BJ)": 40.1, "r²SCAN-D4": 33.3, "LC-ωPBE-D3(BJ)": 42.3, "ωB97M-V in C-PCM": 36.0}, {"member": "peracetic acid, as an oxidant", "ωB97M-V": 47.8, "PBE0-D3(BJ)": 44.5, "r²SCAN-D4": 38.3, "ωB97M-V in C-PCM": 59.6}]}, {"quantity": "the free energy of the whole reaction with the neutral reagent, between separate molecules with no explicit water at 25 °C, in kJ/mol", "methods_and_checks": ["Each cluster is a free molecule, whose name gives the bond that breaks after a dash, or as atoms 1 and 2 of its SMILES, and one step's rate isn't a film's etch rate. The functionals' values are def2-TZVPD single points by PySCF 2.15.1, in SMD water unless another continuum is named, on B3LYP-D4's structures, which a learned potential proposed, and with B3LYP-D4's vibrations. Any CCSD(T) is Psi4 1.11's DLPNO, with MP2's correction to the basis limit and ωB97M-V's solvation. The separate reactants are the cluster alone, and the etchant with its waters, each at 1 mol/L but for water, which is pure.", "Against eight measured equilibria, ωB97M-V's net reactions are 28 kJ/mol (109%) too favourable for the four in which HF replaces a borate's OH, and 6 (47%) off on average for the rest.", {"for": ["HF"], "about": "Against the NBS tables (Wagman et al., J. Phys. Chem. Ref. Data 11, Suppl. 2, 1982), ωB97M-V in SMD hydrates a lone HF 14 kJ/mol (43%) too weakly, and a water 4 kJ/mol (16%) too strongly, which by itself makes the side with HF too high."}], "members": [{"member": "water", "ωB97M-V": -22.0, "PBE0-D3(BJ)": -9.8, "r²SCAN-D4": -21.6, "LC-ωPBE-D3(BJ)": -16.3, "CCSD(T)": -18.7, "ωB97M-V in C-PCM": -25.8}, {"member": "HF", "ωB97M-V": -37.3, "PBE0-D3(BJ)": -23.5, "r²SCAN-D4": -38.6, "LC-ωPBE-D3(BJ)": -30.9, "CCSD(T)": -31.2, "ωB97M-V in C-PCM": -39.3}, {"member": "H₂O₂, as an oxidant", "ωB97M-V": -431.9, "PBE0-D3(BJ)": -413.7, "r²SCAN-D4": -426.0, "LC-ωPBE-D3(BJ)": -429.0, "CCSD(T)": -442.5, "ωB97M-V in C-PCM": -435.2}, {"member": "peracetic acid, as an oxidant", "ωB97M-V": -435.2, "PBE0-D3(BJ)": -414.7, "r²SCAN-D4": -419.9, "LC-ωPBE-D3(BJ)": -433.4, "CCSD(T)": -443.1, "ωB97M-V in C-PCM": -436.6}], "agreement": {"margin": 4.0, "all methods": {"on_each_member's_sign": {"agree": 4, "disagree": 0}, "on_each_pair's_order": {"agree": 5, "disagree": 1}}, "PBE0-D3(BJ) against ωB97M-V": {"on_each_member's_sign": {"agree": 4, "disagree": 0}, "on_each_pair's_order": {"agree": 5, "disagree": 0, "too_close_to_tell": 1}, "mean_difference": 16.2, "mean_absolute_difference_as_percent_of_the_mean_size": 7.0, "mean_absolute_difference_in_changes_between_members_as_percent_of_their_mean_size": 1.8}, "r²SCAN-D4 against ωB97M-V": {"on_each_member's_sign": {"agree": 4, "disagree": 0}, "on_each_pair's_order": {"agree": 5, "disagree": 0, "too_close_to_tell": 1}, "mean_difference": 5.07, "mean_absolute_difference_as_percent_of_the_mean_size": 2.5, "mean_absolute_difference_in_changes_between_members_as_percent_of_their_mean_size": 3.4}, "LC-ωPBE-D3(BJ) against ωB97M-V": {"on_each_member's_sign": {"agree": 4, "disagree": 0}, "on_each_pair's_order": {"agree": 5, "disagree": 0, "too_close_to_tell": 1}, "mean_difference": 4.2, "mean_absolute_difference_as_percent_of_the_mean_size": 1.8, "mean_absolute_difference_in_changes_between_members_as_percent_of_their_mean_size": 1.0}, "CCSD(T) against ωB97M-V": {"on_each_member's_sign": {"agree": 4, "disagree": 0}, "on_each_pair's_order": {"agree": 5, "disagree": 0, "too_close_to_tell": 1}, "mean_difference": -2.28, "mean_absolute_difference_as_percent_of_the_mean_size": 3.0, "mean_absolute_difference_in_changes_between_members_as_percent_of_their_mean_size": 3.8}, "ωB97M-V in C-PCM against ωB97M-V": {"on_each_member's_sign": {"agree": 4, "disagree": 0}, "on_each_pair's_order": {"agree": 5, "disagree": 0, "too_close_to_tell": 1}, "mean_difference": -2.63, "mean_absolute_difference_as_percent_of_the_mean_size": 1.1, "mean_absolute_difference_in_changes_between_members_as_percent_of_their_mean_size": 0.5}}}]}